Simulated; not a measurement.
{"formula": "SrCa4Pt2", "space_group": "P2_1/m", "property": "relaxed structure and formation energy", "method": {"name": "r²SCAN", "program": "our DFT code", "known_error": "On alloys and other crystals with few anions or none in our tests, it missed measured formation enthalpies by 0.05 eV per atom and volumes by 1.5% on average. Its competing phases and elements may have used any of our builds. Put on one zero, their energies agreed within 0.13 meV per atom in nine of ten, but about one magnetic run in fifty ended in another state."}, "notes": ["A learned potential took the relaxation's first steps, and DFT finished it. No distortion of lower symmetry was looked for, except any that an order of spins or orbitals brings, so the crystal may be unstable against one.", "The values with spin–orbit coupling rest on a further run, with no atom moved. All the others leave it out. In our tests on six compounds, our DFT code and VASP differed by 0.01 eV per atom on average in the coupling's effect on the formation energy.", "The hull is built from a list of measured and predicted phases of these elements, in the same method. Most of those were relaxed by a learned potential and then loosely by DFT, which in a few left the potential's cell as it was.", "In our tests the cohesive energies of 22 transition metals missed by 0.4 eV per atom on average, and a compound carries its elements' errors in proportion.", "The states at the Fermi level are averaged over about 0.1 eV.", "A label such as Ca1 counts that element's sites, in the structure's order.", "The formation energy is relative to fcc Sr (ferromagnetic in r²SCAN, unlike the real metal; the moments lower that metal by about 8 meV per Sr atom), fcc Ca and fcc Pt.", "Our list of phases has no other structure of this formula, so none was compared."], "values": {"formation_energy_eV_per_atom": -0.659, "energy_above_hull_meV_per_atom": 64, "cohesive_energy_eV_per_atom": 3.73, "band_gap_eV": 0.0, "states_at_fermi_level_per_eV_per_atom": 0.42, "unenhanced_sommerfeld_coefficient_mJ_per_K2_per_mol_of_atoms": 0.99, "density_g_per_cm3": 5.01, "volume_Å3_per_atom": 30.21, "magnetic_order": "none", "formation_energy_with_spin_orbit_eV_per_atom": -0.629, "band_gap_with_spin_orbit_eV": 0.0, "states_at_fermi_level_with_spin_orbit_per_eV_per_atom": 0.43, "dimensions_of_bonding": 3, "is_polar": false, "nearest_neighbours_Å": {"Ca–Pt": 2.87, "Sr–Pt": 3.04}, "neighbours": {"Sr": "3 Pt (1 at 3.04 and 2 at 3.52 Å) and 6 Ca (1 at 3.69, 3 at 3.72 and 2 at 3.89 Å)", "Ca1": "4 Pt (1 at 2.87, 1 at 3.00 and 2 at 3.41 Å, the nearest two 103° apart), 4 Ca (2 at 3.38 and 2 at 3.49 Å) and 1 Sr at 3.69 Å", "Ca2": "2 Pt at 2.98 and 2.99 Å (129° apart) and 1 Sr at 3.72 Å", "Ca3": "4 Pt at 2.97 to 3.08 Å, 5 Ca at 3.31 to 3.61 Å and 2 Sr at 3.72 and 3.89 Å", "Pt1": "8 Ca at 2.99 to 3.41 Å and 1 Sr at 3.04 Å", "Pt2": "6 Ca at 2.87 to 3.03 Å and 2 Sr at 3.52 Å"}, "shortest_distances_of_other_pairs_Å": {"Pt–Pt": 3.96}, "lowest_mixture_of_other_formulas": [{"formula": "Ca7Pt3", "space_group": "Pnma", "share_of_atoms": 0.816, "formation_energy_eV_per_atom": -0.769, "structure_is_by_analogy": true}, {"formula": "Sr4Pt", "space_group": "Cmce", "share_of_atoms": 0.102, "formation_energy_eV_per_atom": -0.469, "structure_is_from": "Alexandria"}, {"formula": "Sr3Pt", "space_group": "P6_322", "share_of_atoms": 0.082, "formation_energy_eV_per_atom": -0.571, "structure_is_from": "OQMD"}], "energy_above_that_mixture_meV_per_atom": 64}, "structure": {"cell": {"a": 7.923, "b": 6.613, "c": 8.83, "beta": 113.91}, "sites": [["Sr", "2e", 0.0069, 0.25, 0.3324], ["Ca", "2e", 0.3265, 0.25, 0.7746], ["Ca", "2e", 0.6319, 0.25, 0.4833], ["Ca", "4f", 0.2486, 0, 0.0743], ["Pt", "2e", 0.5915, 0.25, 0.1317], ["Pt", "2e", 0.9737, 0.25, 0.7953]], "relaxed_in": "r²SCAN", "before_relaxation": {"source": "a calculated one from the Alexandria database", "space_group": "P2_1/m", "cell": {"a": 8.011, "b": 6.606, "c": 8.678, "beta": 112.94}, "sites": [["Sr", "2e", 0.0021, 0.25, 0.3406], ["Ca", "2e", 0.3353, 0.25, 0.7737], ["Ca", "2e", 0.6248, 0.25, 0.4833], ["Ca", "4f", 0.2444, 0.0003, 0.0751], ["Pt", "2e", 0.5899, 0.25, 0.1316], ["Pt", "2e", 0.9759, 0.25, 0.7837]]}}, "notes_on_the_results": {"notes": ["No moments survive from a start with parallel spins."]}, "run_times": {"relaxation_and_ground_state": ["The learned potential PET-MAD, first guess at the structure, which DFT may not use (14 atoms): 15 s on 4 vCPUs (AMD EPYC).", "Our DFT code, r²SCAN single point, 2 runs (14 atoms): 31 s (90 k-points, light settings) and 65 s (24 k-points, spin-polarised) on 4 vCPUs (Intel Xeon).", "Our DFT code, r²SCAN single point, 2 runs (14 atoms): 22 s (216 k-points) and 22 s (90 k-points, spin-polarised, light settings) on 16 vCPUs (Intel Xeon).", "Our DFT code, r²SCAN relaxation (14 atoms, 100 k-points, 6 steps): 39 s on 16 vCPUs (Intel Xeon).", "Our DFT code, r²SCAN single point with band energies (14 atoms, 120 k-points, bands at 186 k-points): 13 s on 16 vCPUs (AMD EPYC).", "Our DFT code, r²SCAN single point with density of states (14 atoms, 60 k-points, 480-point k-mesh for the density of states): 15 s on 16 vCPUs (Intel Xeon).", "Our DFT code, r²SCAN+SOC single point with density of states (14 atoms, 60 k-points, 480-point k-mesh for the density of states): 90 s on 16 vCPUs (Intel Xeon).", "Together these used 61 vCPU-minutes."]}}